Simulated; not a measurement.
{"property": "formation energy and charge levels of a defect in a 2D semiconductor or insulator", "host": "monolayer MoSe₂ (2H)", "formula": "MoSe2", "defect": "Li on a site of Mo", "symbol": "Li_Mo", "series": ["Atoms on a site of Mo, in monolayer MoSe₂, with what is put in changing", "Monolayers with Li on the site of a cation, with the host changing"], "method": "Plane-wave PAW DFT in our DFT code, on a free-standing monolayer that repeats only in its plane, with no symmetry and no vibrations. r²SCAN+rVV10 made 80 rough relaxations in a cell of 48 sites at one k-point, from different sites, remade bonds, random moves and net spins, and from the lowest neutral shapes among 120 relaxations in a learned potential. The search had no starts from the learned potential PET-MAD. In 3,051 other cases its starts gave a neutral form over 0.1 eV (4% of a typical gap) below the other first starts' in 1.0%, and such a form of another defect in 2.4%. That test covered only neutral states. r²SCAN+rVV10 relaxed the lowest few at each charge in the main cell of 108 sites at Γ, and HSE06, which has no dispersion here, relaxed the lowest few of those, and each charge's shape at the next. r²SCAN+rVV10 also tried HSE06's lowest. rev-vdW-DF2 relaxed only r²SCAN+rVV10's lowest, or failing that HSE06's. Each of these three functionals has its own lattice, which is held. Forces were brought under 0.025 eV/Å. The charges from −2 to +2 were tried. The screened hybrid is a single point on HSE06's structure. It is r²SCAN with a share of exact exchange that follows the sheet's calculated screening, from 6% at short range to 100% at long range. Spin–orbit coupling is only in the values that name it, which are single points with any moment along the normal. Each listed charge's lowest state in the main cell was tested by our DFT code's search for lower electronic states. A charged cell is corrected to a lone defect by our own form of the dielectric-slab correction (after Komsa and others, Phys. Rev. X 4, 031044), with r²SCAN+rVV10's static polarisabilities and the far atoms' potentials.", "lab_check_and_known_error": "This kind missed its lab check for levels, sites and ionisation energies, and passed it for the type of doping. The levels were measured by tunnelling in Mo and W dichalcogenides on substrates, while these sheets are free, and are themselves uncertain by 0.1 to 0.35 eV. With spin–orbit shifts added, HSE06's one-electron levels missed 21 measured depths by 0.30 eV on average (14% of the gap, against a mark of 10%), mostly by being shallower, and ordered 87% of clearly different pairs rightly. Its charge transition levels missed 12 by 0.29 eV (15%), the screened hybrid's by 0.27 (14%), and both ordered only 55% rightly. HSE06 had the measured type of doping in 24 of 26 cases, and the site, shape or spin in 10 of 14, some of them measured on thicker crystals, and two hosts' ionisation energies missed by 3% on average. Before doubtful measurements were set aside those were 25 of 29, 10 of 15 and, for three hosts, 6%. No formation energy was checked against a measurement. In r²SCAN+rVV10, and mostly in Mo and W dichalcogenides, a cell about twice as large moved formation energies and levels by 0.02 eV on average (under 1% of the mean energy or gap), though a shallow carrier's can move by 0.2. In that functional VASP repeated 49 formation energies to 0.02 eV on average (0.7% of their mean size), and 99 levels to under 0.01 eV (0.3% of the gap). In 59 cases from across this kind, a search with three times the starts found an HSE06 state that was over 0.1 eV lower (4% of a typical gap) at 10 of 195 charges, by up to 0.85 eV, though at none in a Mo or W dichalcogenide.", "definitions": "A defect counts as named while its guests stay near their sites and no other atom leaves its own by most of a bond. Other defects of the same atoms, such as swaps, weren't searched in full. Charge transition levels are thermodynamic, between the lowest shapes and spins found at each charge, and include the weakly screened energy of charging a sheet in vacuum. Of the band gaps, only the screened hybrid's and G₀W₀'s have that energy too, so a level just beyond another method's edge (a negative depth) can be inside a free sheet's gap. The screened hybrid's depths can be a few tenths of an eV too large, as its gap is mostly wider than G₀W₀'s and lacks spin–orbit coupling. A substrate or a dielectric would narrow the gap, and make donors and acceptors shallower. A carrier spreads over the cell if its mean weight on the outer half of the atoms is over 60% of that on all. A charge that is only such a carrier isn't counted, and a method that doesn't hold a charge has no value for its levels. A defect that is positive at mid-gap acts as a donor, and one that is negative as an acceptor, while a neutral one may still be a deep trap. There two charges are given where a level lies within 0.1 eV, and a neutral defect's spread carrier counts as given up. The screening length is 2π times the in-plane polarisability. One-electron levels are Kohn–Sham eigenvalues above that method's valence band, aligned by the far atoms with no charge correction. They're among the ten bands on either side of the last filled one, less those that spread over the cell. Without spin or spin–orbit coupling each holds two electrons. HSE06's solid reservoirs have r²SCAN+rVV10's cells, which are scaled to its own minimum unless they hold layers, chains or molecules. In a limit that is rich in one of the host's elements, the monolayer sets the other's, and no further compound is considered. A method in which the monolayer is unstable against its elements has no such limits. Heights count from the bent sheet, and nearest atoms are in Å from the defect's middle, with z along the normal. Moments are Hirshfeld's. A small v is a vacancy.", "notes": ["Li_Mo(0) has another spin within 0.05 eV in HSE06, so its spin is undecided.", "Li_Mo(-1) has another spin within 0.05 eV in HSE06, so its spin is undecided.", "Li_Mo(-2) has another spin within 0.05 eV in HSE06, so its spin is undecided.", "In r²SCAN+rVV10 the level to the charge +2 lies well inside the valence band, and isn't listed."], "host_values": {"lattice_constants_Å": {"HSE06": [3.281], "r²SCAN+rVV10": [3.304], "rev-vdW-DF2": [3.304]}, "bonds_in_HSE06_Å": {"Mo–Se": [2.51]}, "band_gap_eV": {"HSE06": 1.98, "screened hybrid": 2.44, "r²SCAN+rVV10": 1.57, "rev-vdW-DF2": 1.49, "r²SCAN+rVV10 with spin–orbit coupling": 1.46, "G₀W₀ from r²SCAN, on HSE06's structure": 2.18}, "valence_band_from_the_vacuum_eV": {"HSE06": -5.72, "screened hybrid": -5.99, "r²SCAN+rVV10": -5.58, "rev-vdW-DF2": -5.53, "r²SCAN+rVV10 with spin–orbit coupling": -5.48}, "static_screening_length_in_r²SCAN+rVV10_Å": 49.5, "carriers_trapped_by_the_perfect_sheet": {"about": "In the same cells and methods, the sheet with no defect was searched for a pair of holes or of electrons that traps itself, from joined atoms and broken bonds, and in HSE06 for a single carrier, from a few distortions. A positive depth means that they are lower trapped than in the band, and a negative one that the state is metastable. No barrier to trapping was calculated, and none of this was checked against a measurement.", "states": [{"carriers": "an electron", "structure_in_HSE06": "No bond is made or broken. The largest moment is 0.53 μB, on Mo.", "transition": "(0/-1)", "below_the_conduction_band_eV": {"HSE06": -0.29, "screened hybrid": -0.07}}]}, "formation_energy_eV_per_formula_unit": {"HSE06": -2.31, "r²SCAN+rVV10": -2.05, "rev-vdW-DF2": -1.85}}, "formation_energy_when_neutral_eV": {"from bcc Li and bcc Mo": {"HSE06": 4.25, "r²SCAN+rVV10": 3.71, "rev-vdW-DF2": 3.56}, "on the two limits": "They are lower bounds, since a guest's own compounds with the host's elements may form first, which can raise them by several eV.", "Mo-rich, with Li from bcc Li": {"HSE06": 4.25, "r²SCAN+rVV10": 3.71, "rev-vdW-DF2": 3.56}, "Se-rich, with Li from bcc Li": {"HSE06": 1.94, "r²SCAN+rVV10": 1.66, "rev-vdW-DF2": 1.71}}, "charge_with_the_Fermi_level_at_mid_gap": {"HSE06": "0 or -1", "screened hybrid": "0 or -1", "r²SCAN+rVV10": "0 or -1", "rev-vdW-DF2": "0 or -1"}, "charges_stable_within_the_gap": {"HSE06": [1, 0, -1, -2], "screened hybrid": [1, 0, -1, -2]}, "charge_transition_levels": [{"transition": "(+1/0)", "from_the_vacuum_eV": {"HSE06": -5.56, "screened hybrid": -5.55, "r²SCAN+rVV10": -5.55, "rev-vdW-DF2": -5.5, "r²SCAN+rVV10 with spin–orbit coupling": -5.54}, "above_the_valence_band_eV": {"HSE06": 0.16, "screened hybrid": 0.43, "r²SCAN+rVV10": 0.03, "rev-vdW-DF2": 0.04, "r²SCAN+rVV10 with spin–orbit coupling": -0.06}, "below_the_conduction_band_eV": {"HSE06": 1.82, "screened hybrid": 2.0, "r²SCAN+rVV10": 1.54, "rev-vdW-DF2": 1.46, "r²SCAN+rVV10 with spin–orbit coupling": 1.52}}, {"transition": "(0/-1)", "from_the_vacuum_eV": {"HSE06": -4.74, "screened hybrid": -4.74, "r²SCAN+rVV10": -4.75, "rev-vdW-DF2": -4.7, "r²SCAN+rVV10 with spin–orbit coupling": -4.74}, "above_the_valence_band_eV": {"HSE06": 0.98, "screened hybrid": 1.25, "r²SCAN+rVV10": 0.83, "rev-vdW-DF2": 0.83, "r²SCAN+rVV10 with spin–orbit coupling": 0.74}, "below_the_conduction_band_eV": {"HSE06": 1.0, "screened hybrid": 1.19, "r²SCAN+rVV10": 0.74, "rev-vdW-DF2": 0.66, "r²SCAN+rVV10 with spin–orbit coupling": 0.72}}, {"transition": "(-1/-2)", "from_the_vacuum_eV": {"HSE06": -3.91, "screened hybrid": -3.92, "r²SCAN+rVV10": -3.91, "rev-vdW-DF2": -3.84, "r²SCAN+rVV10 with spin–orbit coupling": -3.9}, "above_the_valence_band_eV": {"HSE06": 1.81, "screened hybrid": 2.07, "r²SCAN+rVV10": 1.67, "rev-vdW-DF2": 1.69, "r²SCAN+rVV10 with spin–orbit coupling": 1.58}, "below_the_conduction_band_eV": {"HSE06": 0.16, "screened hybrid": 0.37, "r²SCAN+rVV10": -0.1, "rev-vdW-DF2": -0.2, "r²SCAN+rVV10 with spin–orbit coupling": -0.11}}], "agreement_of_the_methods": "HSE06, r²SCAN+rVV10 and rev-vdW-DF2 agree on the sign of the formation energy from the elements, and span 0.69 eV, or 16% of the largest. HSE06, screened hybrid, r²SCAN+rVV10 and rev-vdW-DF2 agree on its charge at mid-gap, though a level lies close to there. From the vacuum, the 4 functionals' (+1/0) levels span 0.06 eV, or 3% of HSE06's gap. From the vacuum, the 4 functionals' (0/-1) levels span 0.05 eV, or 3% of HSE06's gap. From the vacuum, the 4 functionals' (-1/-2) levels span 0.08 eV, or 4% of HSE06's gap.", "states": [{"charge": 1, "method": "HSE06", "net_spin_μB": 0, "structure": "One Li lies on a site of Mo, with 6 Se at 2.62 Å and 6 Mo at 3.34 Å.", "Bader_charges_e": ["Li +0.87"], "one_electron_levels_in_the_gap_eV": {"HSE06": ["0.73 (×2): empty, 62% on Mo, 36% on Se", "1.07: empty, 61% on Mo, 37% on Se"], "r²SCAN+rVV10 with spin–orbit coupling": ["0.30 (×2): empty", "0.36 (×2): empty", "0.56 (×2): empty"]}, "charge_correction_eV": 0.67, "nearest_atoms": ["Li 0.00 0.00 0.00", "Se -1.75 -1.01 1.67", "Se 0.00 2.02 -1.67", "Se 0.00 2.02 1.67", "Se 1.75 -1.01 -1.67", "Se 1.75 -1.01 1.67", "Se -1.75 -1.01 -1.67", "Mo 1.62 2.91 0.00", "Mo 3.33 -0.05 0.00", "Mo -3.34 -0.05 0.00", "Mo -1.71 -2.86 0.00", "Mo -1.63 2.91 0.00", "Mo 1.71 -2.87 0.00"], "next_states_found": [{"higher_by_eV": {"HSE06": 0.08}, "net_spin_μB": 2, "structure": "One Li lies 0.19 Å sideways from a site of Mo, with 6 Se at 2.54 (×2) and 2.60 (×4) Å and 4 Mo at 3.22 (×2) and 3.29 (×2) Å."}, {"higher_by_eV": {"HSE06": 0.21}, "net_spin_μB": 4, "structure": "One Li lies 0.05 Å sideways from a site of Mo, with 6 Se at 2.55 Å and 4 Mo at 3.32 (×2) and 3.38 (×2) Å."}]}, {"charge": 0, "method": "HSE06", "net_spin_μB": 1, "structure": "One Li lies on a site of Mo, with 6 Se at 2.61 (×5) and 2.63 Å and 6 Mo at 3.31 (×2), 3.33 (×2) and 3.38 (×2) Å.", "largest_moments_μB": ["Mo 0.39", "Mo 0.38", "Mo 0.10", "Mo 0.09"], "Bader_charges_e": ["Li +0.87"], "one_electron_levels_in_the_gap_eV": {"HSE06": ["0.05: up, filled, 86% on Se, 11% on Mo", "0.17: up, filled, 86% on Se, 11% on Mo", "0.24: up, filled, 62% on Mo, 36% on Se", "0.93: up, empty, 61% on Mo, 37% on Se", "1.05: up, empty, 60% on Mo, 37% on Se", "1.90: up, empty, 78% on Mo, 22% on Se", "0.11: down, filled, 86% on Se, 11% on Mo", "0.18: down, filled, 86% on Se, 10% on Mo", "0.94: down, empty, 61% on Mo, 37% on Se", "1.03: down, empty, 64% on Mo, 34% on Se", "1.40: down, empty, 63% on Mo, 34% on Se"], "r²SCAN+rVV10 with spin–orbit coupling": ["0.01: filled", "0.06: filled", "0.10 (×2): filled", "0.20: filled", "0.49 (×2): empty", "0.59 (×2): empty", "0.84: empty", "1.39: empty"]}, "nearest_atoms": ["Li 0.00 0.00 0.00", "Se 0.04 2.01 1.66", "Se 0.04 2.01 -1.66", "Se 1.76 -0.96 1.66", "Se 1.76 -0.97 -1.67", "Se -1.76 -1.01 -1.67", "Se -1.76 -1.01 1.67", "Mo 1.76 -2.81 0.00", "Mo -1.56 2.93 0.00", "Mo -1.72 -2.86 0.00", "Mo -3.34 -0.05 0.00", "Mo 3.37 0.02 0.00", "Mo 1.70 2.92 0.00"], "next_states_found": [{"higher_by_eV": {"HSE06": 0.05}, "net_spin_μB": 3, "structure": "One Li lies 0.19 Å sideways from a site of Mo, with 6 Se at 2.55 (×4) and 2.61 (×2) Å and 2 Mo at 3.17 Å."}, {"higher_by_eV": {"HSE06": 0.16}, "net_spin_μB": 5, "structure": "One Li lies on a site of Mo, with 6 Se at 2.53 Å and 6 Mo at 3.35 (×3) and 3.38 (×3) Å."}]}, {"charge": -1, "method": "HSE06", "net_spin_μB": 2, "structure": "One Li lies on a site of Mo, with 6 Se at 2.61 Å and 6 Mo at 3.33 (×3), 3.35 and 3.38 (×2) Å.", "largest_moments_μB": ["Mo 0.51", "Mo 0.51", "Mo 0.32", "Mo 0.32", "Se 0.08", "Mo 0.08", "Mo 0.08"], "Bader_charges_e": ["Li +0.87"], "one_electron_levels_in_the_gap_eV": {"HSE06": ["0.22: up, filled, 86% on Se, 11% on Mo", "0.27: up, filled, 86% on Se, 10% on Mo", "0.37: up, filled, 61% on Mo, 37% on Se", "0.42: up, filled, 59% on Mo, 39% on Se", "1.12: up, empty, 60% on Mo, 38% on Se", "1.84: up, empty, 76% on Mo, 24% on Se", "0.26: down, filled, 86% on Se, 11% on Mo", "0.41: down, filled, 86% on Se, 10% on Mo", "1.22: down, empty, 60% on Mo, 38% on Se", "1.30: down, empty, 67% on Mo, 31% on Se", "1.69: down, empty, 64% on Mo, 34% on Se"], "r²SCAN+rVV10 with spin–orbit coupling": ["0.16: filled", "0.20 (×2): filled", "0.29: filled", "0.33: filled", "0.40: filled", "0.65: empty", "0.77: empty", "0.81: empty", "1.11: empty", "1.38: empty"]}, "charge_correction_eV": 0.76, "nearest_atoms": ["Li 0.00 0.00 -0.01", "Se 1.73 -1.00 1.67", "Se 1.73 -1.00 -1.68", "Se 0.03 2.02 -1.66", "Se -1.73 -1.04 -1.66", "Se 0.03 2.02 1.65", "Se -1.73 -1.03 1.65", "Mo -3.32 -0.11 0.00", "Mo -1.57 2.93 0.00", "Mo 1.71 -2.88 0.00", "Mo 3.34 -0.04 0.00", "Mo 1.67 2.94 0.00", "Mo -1.71 -2.92 0.00"], "next_states_found": [{"higher_by_eV": {"HSE06": 0.0}, "net_spin_μB": 0, "structure": "One Li lies 0.05 Å sideways from a site of Mo, with 6 Se at 2.61 Å and 6 Mo at 3.31 (×2), 3.36 (×3) and 3.38 Å. Its moments are opposed (a broken-symmetry state), so this isn't a true gap between multiplets."}, {"higher_by_eV": {"HSE06": 0.08}, "net_spin_μB": 4, "structure": "One Li lies 0.20 Å sideways from a site of Mo, with 6 Se at 2.54 (×4) and 2.62 (×2) Å and 3 Mo at 3.17 (×2) and 3.36 Å."}]}, {"charge": -2, "method": "HSE06", "net_spin_μB": 3, "structure": "One Li lies on a site of Mo, with 6 Se at 2.60 Å and 6 Mo at 3.34 (×3) and 3.36 (×3) Å.", "largest_moments_μB": ["Mo 0.44", "Mo 0.44", "Mo 0.44", "Mo 0.44", "Mo 0.44", "Mo 0.44", "Se 0.07"], "Bader_charges_e": ["Li +0.87"], "one_electron_levels_in_the_gap_eV": {"HSE06": ["0.39 (×2): up, filled, 86% on Se, 11% on Mo", "0.51 (×2): up, filled, 57% on Mo, 41% on Se", "0.63: up, filled, 58% on Mo, 39% on Se", "1.81: up, empty, 75% on Mo, 25% on Se", "0.55 (×2): down, filled, 86% on Se, 11% on Mo", "1.58 (×2): down, empty, 64% on Mo, 34% on Se", "1.84: down, empty, 66% on Mo, 32% on Se"], "r²SCAN+rVV10 with spin–orbit coupling": ["0.34 (×2): filled", "0.42: filled", "0.46 (×3): filled", "0.59: filled", "1.05: empty", "1.08: empty", "1.29: empty", "1.40: empty"]}, "charge_correction_eV": 2.99, "nearest_atoms": ["Li 0.00 0.00 0.00", "Se 1.73 -1.00 1.66", "Se 1.74 -1.00 -1.66", "Se -1.71 -1.00 -1.67", "Se -1.71 -1.00 1.67", "Se 0.02 1.99 -1.67", "Se 0.02 1.99 1.67", "Mo -3.34 -0.06 0.00", "Mo -1.61 2.93 0.00", "Mo -1.71 -2.88 0.00", "Mo 1.74 -2.88 0.00", "Mo 3.37 -0.06 0.00", "Mo 1.65 2.93 0.00"], "next_states_found": [{"higher_by_eV": {"HSE06": 0.04}, "net_spin_μB": 1, "structure": "One Li lies on a site of Mo, with 6 Se at 2.60 Å and 6 Mo at 3.34 (×3), 3.37 (×2) and 3.38 Å. Its moments are opposed (a broken-symmetry state), so this isn't a true gap between multiplets."}]}], "lowest_neutral_shapes_of_the_search": [{"method": "r²SCAN+rVV10, roughly, in the small cell", "above_the_lowest_eV": 0.0, "net_spin_μB": 1, "structure": "One Li lies 0.07 Å sideways from a site of Mo, with 6 Se at 2.59 (×2) and 2.62 (×4) Å and 4 Mo at 3.30 (×2) and 3.33 (×2) Å."}, {"method": "r²SCAN+rVV10, roughly, in the small cell", "above_the_lowest_eV": 0.61, "net_spin_μB": 3, "structure": "One Li lies 0.53 Å sideways from a site of Mo, with 6 Se at 2.48 (×2), 2.49 (×2) and 2.58 (×2) Å and 2 Mo at 2.92 and 2.95 Å. Of the host's atoms, these have drawn together: Se–Se from 3.31 to 2.47 Å."}], "run_times": ["r²SCAN+rVV10 single point in our DFT code (48 atoms): 16 s on 4 vCPUs (AMD EPYC).", "r²SCAN+rVV10 rough relaxations of the search, up to eight in turn, in our DFT code, 22 runs (48 atoms): 74 to 2,878 s each on 4 vCPUs (AMD EPYC 9755).", "relaxations with a learned potential, and not DFT (48 atoms): 7 s on one shared H100.", "r²SCAN+rVV10 single point in our DFT code, 6 runs (108 atoms): 37 to 164 s each on 16 vCPUs (AMD EPYC, AMD EPYC 9755, Intel Xeon 6975P-C).", "r²SCAN+rVV10 relaxation in our DFT code, 14 runs (108 atoms): 109 to 395 s each on 16 vCPUs (AMD EPYC 9755, Intel Xeon 6975P-C).", "HSE06 single point in our DFT code (108 atoms): 18 s on one H200.", "HSE06 relaxation in our DFT code, 17 runs (108 atoms): 12 to 39 s each on one H100.", "HSE06 search for a lower electronic state in our DFT code, 5 runs (108 atoms): 48 to 135 s each on one H100.", "r²SCAN+rVV10 search for a lower electronic state in our DFT code, 5 runs (108 atoms): 493 to 1,959 s each on 16 vCPUs (AMD EPYC 9755).", "screened hybrid single point in our DFT code (108 atoms): 23 s on one H200.", "screened hybrid single point with a search for a lower electronic state in our DFT code, 4 runs (108 atoms): 57 to 122 s each on one H100.", "rev-vdW-DF2 single point in our DFT code (108 atoms): 30 s on 16 vCPUs (AMD EPYC).", "rev-vdW-DF2 relaxation with a search for a lower electronic state in our DFT code, 4 runs (108 atoms): 108 to 396 s each on 16 vCPUs (AMD EPYC 9755, Intel Xeon 6975P-C).", "r²SCAN+rVV10 spin–orbit single point in our DFT code (108 atoms): 14 s on one H200.", "r²SCAN+rVV10 spin–orbit single point with a search for a lower electronic state in our DFT code, 4 runs (108 atoms): 26 to 58 s each on one H100."]}